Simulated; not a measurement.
{"formula": "Rb2UCl4F2", "space_group": "C2/m", "property": "Bader charges", "method": {"name": "r²SCAN+U (U = 1 eV on uranium), with Bader's analysis of the density", "program": "our DFT code", "known_error": "In our tests on over 100 crystals, our DFT code's and VASP's mean charges of an element differed by 0.01 e in the median, and by about 0.3 e at most, in perchlorates, where our DFT code's match a calculation with all the electrons."}, "notes": ["A Bader charge is not an oxidation state: in a salt it's usually smaller, and in an alloy it also counts how the atoms share the space.", "Our own script averages the atoms' charges, and gives any maximum of the density on a bond between two like atoms of a non-metal or metalloid to those atoms.", "The values leave out spin–orbit coupling.", "The remaining notes are on the crystal's structure and ground state.", "The ground state's moments on uranium are the spins alone, without the orbital moments that spin–orbit coupling brings. The real moments on uranium, and their order, may be quite different, or they may vanish.", "In our tests on UO₂, CeO₂ and CeF₃, the gap in r²SCAN+U was about 1 to 3 eV too narrow (against the measured gaps in Chen and Kaltsoyannis, J. Phys. Chem. C 126, 11426, 2022; Lukens et al., Chemical Science, 2023; and Itoh et al., Journal of Luminescence, 2009).", "With spin–orbit coupling a gap in r²SCAN+U is usually too narrow, so it needn't be nearer the real one than the gap without.", "r²SCAN+U can choose the wrong magnetic order, or give one to a crystal that really has none."], "caution": "The crystal's structure or ground state is in some doubt; see the notes after the results.", "structure": {"cell": {"a": 11.606, "b": 7.66, "c": 5.657, "beta": 99.76}, "sites": [["Rb", "4i", 0.3356, 0, 0.6809], ["U", "2a", 0, 0, 0], ["Cl", "8j", 0.1053, 0.2563, 0.7906], ["F", "4i", 0.1391, 0, 0.2868]], "relaxed_in": "r²SCAN+U (U = 1 eV on uranium)", "starting_structure": "a calculated one from the Alexandria database"}, "values": {"mean_charges_e": {"Rb": 0.89, "U": 2.6, "Cl": -0.74, "F": -0.71}, "mean_basin_volumes_Å3": {"Rb": 28.5, "U": 18.6, "Cl": 33.9, "F": 18.3}}, "ground_state": {"method": "r²SCAN+U", "program": "our DFT code", "energy_above_hull_meV_per_atom": 11, "magnetic_order": "ferromagnetic", "kind_of_order_is_decided_in_this_method": false}, "notes_on_the_results": {"notes": ["The remaining notes are on the crystal's structure and ground state.", "The magnetic order is undecided, since the lowest states are too close to rank with confidence.", "The gap depends on the order: in r²SCAN+U and on the same k-points, another state, with opposed spins and no net moment, has a gap that is 0.08 eV wider."]}, "run_times": {"this_property": ["Our DFT code, r²SCAN+U single point with Bader charges (9 atoms, 180 k-points, spin-polarised): 34 s on 16 vCPUs (Intel Xeon)."]}}